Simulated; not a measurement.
{"formula": "Sr5NbN4F2", "space_group": "Amm2", "property": "lattice thermal conductivity", "of": {"temperature_K": 300}, "method": {"name": "harmonic phonons by finite displacements in r²SCAN", "program": "Our DFT code for the forces and phonopy 4.13 for the interpolation, with our own scripts for the force constants and sums", "known_error": "In our tests of r²SCAN, 11 of 136 crystals with a measured structure had an imaginary mode, and in 7 crystals whose lowest mode was at 20i to 73i cm⁻¹, VASP's lay within 9 cm⁻¹ of it."}, "notes": ["Wavevectors q are in the reciprocal axes of the conventional cell. After ≡ comes the shortest equivalent one.", "The remaining notes are on the crystal's structure and ground state.", "r²SCAN can choose the wrong magnetic order, or give one to a crystal that really has none."], "caution": "Some of these results are doubtful; see the notes after them.", "structure": {"cell": {"a": 7.379, "b": 10.075, "c": 6.094}, "sites": [["Sr", "2a", 0, 0, 0], ["Sr", "8f", 0.2716, 0.1768, 0.4974], ["Nb", "2b", 0.5, 0, 0.0069], ["N", "4c", 0.2867, 0, 0.1982], ["N", "4e", 0.5, 0.1602, 0.8193], ["F", "4d", 0, 0.2267, 0.7985]], "relaxed_in": "r²SCAN", "starting_structure": "a calculated one from the Alexandria database"}, "values": {"conductivity_W_per_m_K": null}, "ground_state": {"method": "r²SCAN", "program": "our DFT code", "energy_above_hull_meV_per_atom": 74, "magnetic_order": "ferromagnetic", "kind_of_order_is_decided_in_this_method": false}, "notes_on_the_results": {"notes": ["No conductivity was calculated, since the Boltzmann equation needs every phonon to be real.", "With so small a gap the electrons are smeared by 0.15 eV, as a metal's are, which can put some of them across it.", "There are imaginary modes at 3 of the 6 wavevectors that were calculated. The lowest calculated mode is 62i cm⁻¹ at q = (1/2, 0, 1) ≡ (1/2, 1, 0). It has 68% of its kinetic energy on Sr, 16% on N and 16% on F. So the crystal would distort at 0 K, unless zero-point motion prevents it. Heat can make such a structure stable, which harmonic phonons can't show.", "The remaining notes are on the crystal's structure and ground state.", "The magnetic order is undecided, since a rougher run with opposed spins, which are slight within the atomic spheres, ended near or below parallel spins and wasn't followed up.", "In r²SCAN, a gap as narrow as this crystal's is often half the real one, or less."]}, "run_times": {"this_property": ["Our DFT code, r²SCAN single point, 93 runs (spin-polarised): from 25 s (12 atoms, 360 k-points) to 5.1 min (24 atoms, 180 k-points) on 16 vCPUs, summing to 2.6 h.", "phonopy, phonon spectrum and thermal properties from given force constants (12 atoms): 2 s on 4 vCPUs (AMD EPYC).", "phonopy, phonon density of states from given force constants (12 atoms): 1 s on 4 vCPUs (AMD EPYC).", "Together these used 41 vCPU-hours."]}}